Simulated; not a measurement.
{"formula": "Cs4ICl3", "space_group": "Cmmm", "property": "spin–orbit splittings at the band edges", "method": {"name": "r²SCAN with spin–orbit coupling", "program": "dft", "known_error": "In our tests on 11 semiconductors with no atom heavier than tellurium, r²SCAN's split-off energies were typically 5% under the measured ones (in Carrier and Wei, arXiv:cond-mat/0403409), while its gaps are usually too narrow, and its spin splittings have had only one test against measurement (Sakano et al., arXiv:1205.3005)."}, "notes": ["The bands, and so the gap, were made self-consistent with spin–orbit coupling, with no atom moved.", "The crystal has an inversion, which with time reversal keeps every level twofold, so no band's spins are split.", "The remaining notes are on the crystal's structure and ground state.", "The gap of a halide in r²SCAN+rVV10 is typically 25 to 35% too narrow, by our tests.", "With spin–orbit coupling a gap in r²SCAN+rVV10 is usually too narrow, so it needn't be nearer the real one than the gap without."], "values": {"r²SCAN_gap_without_the_coupling_eV": 4.77, "r²SCAN_gap_with_the_coupling_eV": 4.55, "valence_top_at": "Γ", "conduction_bottom_at": "Γ", "valence_spin_splitting_meV": 0, "valence_spin_splitting_coefficient_α_eV_Å": 0, "conduction_spin_splitting_meV": 0, "conduction_spin_splitting_coefficient_α_eV_Å": 0}, "structure": {"cell": {"a": 10.066, "b": 14.25, "c": 5.037}, "sites": [["Cs", "4g", 0.2292, 0, 0], ["Cs", "4j", 0, 0.2402, 0.5], ["I", "2c", 0.5, 0, 0.5], ["Cl", "2d", 0, 0, 0.5], ["Cl", "4e", 0.25, 0.25, 0]], "relaxed_in": "r²SCAN+rVV10", "starting_structure": "a calculated one from the Alexandria database"}, "ground_state": {"method": "r²SCAN+rVV10", "program": "dft", "energy_above_hull_meV_per_atom": 58, "magnetic_order": "none"}, "notes_on_the_results": {"notes": ["Without the coupling, the valence edge at Γ has three levels within 204 meV. With it, the second pair of levels there lies 177 meV lower than the first, and the third 797 meV lower. The closest fit to one threefold level has a split-off energy of 692 meV. That doesn't count as a value, since without the coupling another level lies 501 meV lower, and the coupling here may be strong enough to mingle the two.", "Without the coupling, the conduction edge isn't a threefold level that lies clear of the other bands, so it gets no split-off energy."]}, "run_times": {"this_property": ["r²SCAN single point, 2 runs (8 atoms): 6 s (32 k-points) and 9 s (120 k-points) on 4 vCPUs.", "r²SCAN single point with band energies, 2 runs (8 atoms, 32 k-points): 7 s (bands at 4 k-points) and 14 s (bands at 33 k-points) on 4 vCPUs.", "r²SCAN+SOC single point with band energies (8 atoms, 32 k-points, with a search for the band edges over many further k-points): 12 s on 16 vCPUs (AMD EPYC).", "Together these used 5.6 vCPU-minutes."]}}